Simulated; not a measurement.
{"formula": "ZnSnAs2", "space_group": "P-4m2", "property": "Pockels effect", "method": {"name": "r²SCAN perturbation theory for χ⁽²⁾, the Raman tensors and the Born charges, and r²SCAN+rVV10 finite displacements for the vibrations at Γ, in a clamped cell at 0 K and at low optical frequency", "program": "The DFT code, with our own scripts for combining those by Veithen, Gonze and Ghosez's formula", "known_error": "The error of these figures isn't known, since our tests against measurement counted no such run."}, "notes": ["If spin–orbit coupling, which this response leaves out, makes the real gap narrower than r²SCAN's is without it, the electrons' response is probably larger, and if it closes or inverts the gap these values don't hold.", "The remaining notes are on the crystal's structure and ground state.", "The ground state's two gaps alone don't show whether spin–orbit coupling has inverted the bands."], "caution": "Some of these results are doubtful; see the notes after them.", "values": {"largest_r_pm_per_V": null, "largest_n3r_pm_per_V": null, "largest_n3r_over_the_permittivity_along_the_field_pm_per_V": null}, "structure": {"cell": {"a": 4.143, "c": 5.81}, "sites": [["Zn", "1a", 0, 0, 0], ["Sn", "1c", 0.5, 0.5, 0.5], ["As", "2g", 0, 0.5, 0.2244]], "relaxed_in": "r²SCAN+rVV10", "starting_structure": "a calculated one from the Materials Project"}, "ground_state": {"method": "r²SCAN+rVV10", "program": "dft", "energy_above_hull_meV_per_atom": 0, "magnetic_order": "none"}, "notes_on_the_results": {"notes": ["This run failed a check, so its figures are only in these notes, as calculated, and aren't given as values. In r²SCAN+rVV10 the gap is only 0.15 eV, under our limit of 0.3 eV, below which a response of third order may be far off. In r²SCAN+rVV10 the least direct gap is only 0.15 eV, under our limit of 0.7 eV, below which a response of third order depends strongly on the gap, and may not be converged. In r²SCAN+rVV10 the least direct gap is only 0.15 eV, under our limit of 0.3 eV, below which the response to a field may not be converged.", "The electrons' response keeps r²SCAN's own gap, which is about 0.2 eV on its k-mesh, though a mesh can miss the band edges. The cell is clamped, as above its acoustic resonances, so the part that a piezoelectric strain adds is left out.", "r in pm/V, with its electrons' and its ions' parts in brackets, and x, y and z along a, b and c: r₅₁ = +6.38 (+8.96, −2.58), r₁₃ = +3.93 (+8.32, −4.39), and symmetry gives the rest.", "The largest coefficient for any polarisation of the light and direction of the field is 6.71 pm/V, for light polarised at θ = 48° from z and φ = 0° from x, and a field at θ = 71° from z and φ = 0° from x. The clamped permittivity along that field is 17.0.", "Of that coefficient, taken as positive, the electrons give +9.92 pm/V and the ions −3.21. The ions' largest parts come from the vibrations at 223 cm⁻¹ (−1.79 pm/V, with its kinetic energy 65% on As and 34% on Sn), 238 cm⁻¹ (−0.76 pm/V, with 51% on As and 47% on Zn) and 237 cm⁻¹ (−0.51 pm/V, with 51% on As and 47% on Sn).", "The electrons' refractive index n at low frequency is 3.886 for light polarised across c and 3.744 along it. A field E changes the refractive index n by −n³rE/2.", "The product n³r reaches 375 pm/V, for about the same light and field as r.", "The ratio of n³r to the clamped permittivity along the field reaches 22.0 pm/V, for about the same light and field as r.", "The remaining notes are on the crystal's structure and ground state.", "In r²SCAN+rVV10, a gap as narrow as this crystal's is often half the real one, or less."]}, "run_times": {"this_property": ["r²SCAN DFPT Raman tensors and χ⁽²⁾ with their ground state (4 atoms, 144 k-points, 1,568-point k-mesh for the density and further k-points of its own for the field's response): 5.1 min on 16 vCPUs (AMD EPYC).", "r²SCAN+rVV10 finite-difference Γ-point phonons with their ground state (4 atoms, 392 k-points): 30 s on 16 vCPUs (AMD EPYC).", "r²SCAN DFPT permittivity and Born charges with their ground state (4 atoms, 392 k-points, 4,400-point k-mesh for the density and further k-points of its own for the field's response): 63 s on 4 vCPUs (AMD EPYC).", "Together these used 94 vCPU-minutes."]}}